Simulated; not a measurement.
{"formula": "Ca5ZnO6", "space_group": "C2/m", "property": "point defect", "of": {"defect": "Zn vacancy"}, "method": {"name": "r²SCAN supercell at one k-point, searched from several starting structures in PBEsol, corrected for its size, and set against HSE06's band edges", "program": "VASP 6.6.1, with our DFT code for the band edges and the permittivity, and pydefect 0.10.1 for the correction", "known_error": "This sort of defect wasn't checked systematically, but donors' levels deeper than 0.1 eV were 0.4 eV from measured ones on average, and anion vacancies' 0.6 eV, and localised holes were up to 0.8 eV too deep; formation energies were 0.5 eV off for Schottky and Frenkel pairs, nearly all in halides, and a like calculation of neutral oxygen vacancies was 0.8 eV off."}, "notes": ["Charges from +4 to −2 were calculated, in a supercell of 72 atoms whose images lie 10.0 Å apart. There, at one mean-value k-point, away from Γ, VASP relaxed 37 defect structures with PBEsol, and then, with r²SCAN, the best at each charge that the defect held. A relaxation stops, often at its first step in the second functional, once it is predicted to gain under 4 meV more in the first or 8 meV in the second, and that gain is counted. One that runs out of steps may have up to 50 meV left. The size correction (after Kumagai and Oba) uses a static permittivity of 27 to 72 by axis.", "At a charge of 0 or above, the vacancy's holes can bond the anions around it in many ways. So further starting structures brought those anions together, or moved one towards the empty site. The most promising new structures, if any, were also relaxed in r²SCAN, and count where it finds them clearly lower. A still lower one isn't ruled out.", "The remaining notes are on the crystal's structure and ground state.", "The gap in r²SCAN is typically 20 to 30% too narrow, by our tests."], "caution": "Some of these results are doubtful; see the notes after them.", "values": {"host_band_gap_eV": 5.14, "stable_charges": null, "transition_levels": [{"charges": "0/-1", "above_valence_band_eV": null, "below_conduction_band_eV": null}, {"charges": "-1/-2", "above_valence_band_eV": 1.22, "below_conduction_band_eV": 3.92, "kind": "hole localised at the defect"}], "formation_energy_with_fermi_level_at_valence_band_top_eV": {"+3": 2.58, "+2": 2.92, "0": null, "-1": 4.03, "-2": 5.26}, "formation_energy_with_fermi_level_in_mid_gap_eV": 0.11, "growth_for_these_energies": {"favours_the_defect": "most", "chemical_potentials_from_elements_at_0_K_eV": {"Zn": -2.17}, "in_equilibrium_with": ["the phases into which the crystal would decompose, in its place", "O₂ gas at 1000 K and 1 bar", "solid ZnO from the Materials Project"]}, "opposite_growth": {"chemical_potentials_from_elements_at_0_K_eV": {"Zn": 0.0}, "in_equilibrium_with": ["the phases into which the crystal would decompose, in its place", "elemental Zn"], "adds_to_formation_energy_eV": 2.17}, "unpaired_electrons": {"-1": 1, "-2": 0}, "capture_of_a_carrier": {"charge_before": -1, "captures": "electron", "zero_phonon_line_eV": 3.92, "relaxation_energy_eV": 0.92, "mean_phonon_energy_meV": 52, "huang_rhys_factor": 17.6, "classical_barrier_to_nonradiative_capture_eV": 2.46, "emission_peak_if_radiative_eV": 3.0, "emission_width_at_300_K_eV": 0.59}}, "structure": {"cell": {"a": 5.769, "b": 10.009, "c": 5.758, "beta": 109.37}, "sites": [["Ca", "2a", 0, 0, 0], ["Ca", "4g", 0, 0.3361, 0], ["Ca", "4h", 0, 0.1672, 0.5], ["Zn", "2d", 0, 0.5, 0.5], ["O", "4i", 0.2589, 0, 0.7417], ["O", "8j", 0.2444, 0.3381, 0.7465]], "relaxed_in": "r²SCAN", "starting_structure": "a calculated one from the Alexandria database"}, "ground_state": {"method": "r²SCAN", "program": "our DFT code", "energy_above_hull_meV_per_atom": 58, "magnetic_order": "none"}, "notes_on_the_results": {"notes": ["Aligned by the mean electrostatic potential, HSE06's valence-band top lies 0.73 eV below r²SCAN's, and its conduction-band bottom 0.24 eV above r²SCAN's, whose gap is 4.17 eV with the supercell's settings. Unless it is said below, a deep level stays put while those edges move, so its depth changes by that edge's shift.", "The level (0/−1) isn't given: a further hole may well be held like the one before it, but this method can't show how deeply. At the level (−1/−2) the hole is localised on a single O (one with 5 Ca neighbours). Its energy is taken from the orbital that it empties, in the distorted cell with that orbital filled, since r²SCAN would spread it out, and moves with the valence-band top from r²SCAN to HSE06.", "At a charge of −2, its 6 nearest O (at first 2.27 to 2.30 Å away) move about 0.25 Å outwards. At a charge of +2, one O atom nearby moves 2.0 Å, into the empty site, and then has 2 O at 1.49 Å. At a charge of +3, with one unpaired electron and 60% of the atoms' spin on two O, one O atom nearby moves 2.8 Å, into the empty site, and then has 2 O at 1.43 to 1.46 Å. At a charge of −1 the defect has the localised hole. 78% of its orbital is on one O. The O's 5 bonds to Ca, of 2.22 to 2.36 Å, lengthen by between 0.08 and 0.12 Å.", "These energies put the crystal 58 meV per atom above its competing phases of other formulas, so it is taken as level with them, which narrows the chemical potentials' range or fixes them.", "At a charge of −1 the defect can capture an electron from the conduction-band bottom, which frees 3.92 eV. The atoms then move, by 1.7 amu^½ Å in mass-weighted distance, and give 0.92 eV to phonons, so the emission peaks at 3.00 eV. Of that relaxation, 0.41 eV is the correction for the cell's size, mostly for the ions' polarisation beyond it. The motion and its forces are only those within the cell. By the forces that set off that motion, the phonons' mean energy is 52 meV, and so the Huang–Rhys factor is 18. That makes the band 0.52 eV wide at half its height in the cold, and 0.59 eV at 300 K. The two states' parabolas cross 2.5 eV up, which is the classical barrier to capture without light. Any error in HSE06's gap passes into these energies. Stiff modes rule the phonons' mean energy, so the Huang–Rhys factor is a lower bound. The electron is taken from its band's edge, though by this method it first traps itself in this crystal, by 0.45 eV, which would lower the zero-phonon line by as much. In our tests in GaN, this method's emission peaks were 0.15 to 0.9 eV too low.", "These further numbers aren't settled. By r²SCAN's own states, at +4, +3, +2, +1, 0, −1 and −2, without the trapped one, the metastable (0/−1) lies 0.24 eV above the valence-band top, and (+1/−2) lies 0.61 eV above the valence-band top. A carrier in a wide orbital is counted from its band edge there, and moves with it from r²SCAN to HSE06. The energy of so spread a hole depends on the cell. At its one k-point, the perfect crystal's highest filled level lies 0.04 eV below the valence-band top.", "With the Fermi level at the valence-band top, Ca on Zn's site and a distant vacancy of Ca together cost 1.8 eV less, so there this vacancy may turn into such a pair. By this method a hole also traps itself in the perfect crystal, by 0.58 eV, so no more than the rest of its depth binds it to the defect. Whether a charge more positive than 0 is stable isn't known, since that turns on an energy that this method can't give.", "These numbers aren't settled, and are only for information. The charges that came out stable are +3, +2, −1 and −2. With the Fermi level at the valence-band top, the formation energy came out at 3.42 eV at a charge of +1 and 4.02 eV or less at 0. A bound isn't a run's energy, but that of the next charge with a weakly bound carrier added. Counted from the valence-band top, the runs put the level (+3/+2) at 0.33 eV and the level (+2/−1) at 0.37 eV.", "O₂ is taken as no richer than at 1000 K and 1 bar, and all else is at 0 K. With the Fermi level less than 2.52 eV below the conduction-band bottom its energy is below zero, so it would form until it had pushed the Fermi level back. No growth is in equilibrium with so unstable a crystal. Its own atoms' chemical potentials are on average 0.06 eV higher than those that are used, and one element's may be many times that, which would shift the formation energies, but not the levels.", "Only the nearest neighbours are listed, so longer bonds may be left out. HSE06 often makes so wide a gap too narrow, by a few tenths of an eV or, in the widest, by over 2 eV, so levels may lie further from one edge or both than is given, and one just inside the true gap may be missed. The edges' error also passes into the formation energies of charged states, and of those with a shallow or localised carrier."]}, "run_times": {"this_property": ["Our DFT code, r²SCAN single point (12 atoms, 4×4×4 k-mesh): 4 s on 4 vCPUs (AMD EPYC 9R45).", "Our DFT code, HSE06 single point with band energies (12 atoms, 36 k-points, bands at 4 k-points): 48 s on 16 vCPUs (AMD EPYC).", "Our DFT code, r²SCAN single point with band energies (12 atoms, 5×5×5 k-mesh, bands at 4 k-points): 12 s on 4 vCPUs (AMD EPYC).", "Our DFT code, r²SCAN DFPT Γ-point phonons, permittivity and Born charges with their ground state (12 atoms, 4×4×4 k-mesh, further k-points of its own for the field's response): 31 s on 16 vCPUs (AMD EPYC).", "pydefect, finite-size charge corrections, 40 runs: 2 to 4 s each on 4 vCPUs (Intel Xeon), summing to 85 s.", "Its runs, timed or not, include those on the perfect crystal, and any on an element, but not those behind its hull of competing phases."]}}